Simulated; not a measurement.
{"material": "amorphous SiO₂/largely crystalline HfO₂ with an oxide layer of 50% Ag and 50% Sr, at 10.9×10¹⁴ cations/cm²", "family": "thinner and thicker dipole layers between amorphous silica and largely crystalline hafnia", "design": {"dopant": "Ag", "codopant": "Sr", "share": 50, "cations": 12}, "added_cations_1e14_per_cm2": {"Ag": 5.44, "Sr": 5.44}, "method": "Learned potentials made this structure. NEP89 quenched the two films, and PET-MAD relaxed them, and then, with every mass set to 25 u, melted the middle of the stack at 5000 K, held it at 3200 K for 4.5 ps, cooled it to 1400 K in 9 ps and then to 100 K, and relaxed it. r²SCAN at 500 eV (PAW, Γ point, dipole correction) then relaxed it for up to 12 steps, towards 0.12 eV/Å. Atoms tagged 0 stayed where the potentials put them, and those tagged 2 moved as one body. The undoped stacks' and crystalline oxides' values were calculated beforehand in the DFT code, with the same PAW files. A threshold shift is the vacuum step of a blank, which is the same stack with a layer of HfO₂, less this stack's. The blank's layer has as many cations as this one. What HSE06 adds to the blank is taken from a blank with eight. No cell was tested for whether bonds still join the silica to the hafnia.", "check_against_measurements": "At this dose the method failed its check. With La, Al and Y, mean shifts from the blank were 0.37 V off, where predicting no shift gives 0.29, though the three came out in the measured order. From the stack with no layer, which wasn't the check's zero, they were 0.20 V off. The measured values were interpolated or scaled from other doses, and the other elements and quantities are unchecked at this one. No measured shift was compared for Ag. Measured with Sr alone, in other stacks: the most negative of five caps of unknown dose (Kirsch et al., Applied Physics Letters, 2008), whose shifts were 0.25 to 0.6 V in size (Sivasubramani et al., VLSI Symposium 2007).", "limits": "There is no silicon channel, gate metal or fixed charge, and the layer was put at the interface by hand. The potentials have no explicit long-range electrostatics. PET-MAD's energies favour large dipoles more than r²SCAN's do, so it probably exaggerates differences between layers. The slab's free faces can set its gap. The melt's height is fixed by an assumed volume for each oxide, which the added thickness mostly repeats.", "note": "This is one small glass. Its step scatters from glass to glass by 0.6 to 1.2 V, depending on the layer, so only the mean of many is a prediction. A state's shares are as the DFT code divides it among the atoms, and another division would give other shares.", "zero_of_the_shifts": "The blank only adds HfO₂ to HfO₂, which should shift nothing, yet its vacuum step lies 0.41 ± 0.05 V from that of the stack with no layer, for an unknown cause. So the zero of these shifts is unsure by about that much, and those from the blank were mostly more negative than the measured ones.", "threshold_shift_of_all_cells_V": {"mean": -1.502, "standard_error": 0.084, "cells": 121, "mean_from_the_stack_with_no_layer": -1.075}, "r2SCAN": {"vacuum_step_hafnia_less_silica_eV": -0.305, "slab_gap_eV": 2.233, "highest_filled_state_shares": {"Si": 0.01, "O": 0.51, "Hf": 0.02, "Ag": 0.45, "Sr": 0.01}, "lowest_empty_state_shares": {"Si": 0.05, "O": 0.45, "Hf": 0.02, "Ag": 0.44, "Sr": 0.05}, "threshold_shift_V": -1.279, "largest_force_left_eV_per_angstrom": 0.169, "dopants": {"Ag": {"effective_coordination_number": 2.54, "oxygen_bond_angstrom": 2.215, "share_of_its_oxygens_on_Si": 0.53, "share_of_its_oxygens_on_Hf": 0.4}, "Sr": {"effective_coordination_number": 4.98, "oxygen_bond_angstrom": 2.487, "share_of_its_oxygens_on_Si": 0.26, "share_of_its_oxygens_on_Hf": 0.7}}, "Si_O_Si_bridges": 45, "oxygens_on_one_Si": 6, "O_O_bonds": 0}, "structure_from_the_learned_potentials": {"cell_angstrom": [10.5, 10.5, 30.0], "elements": "Si Si O O O O O Si O O Si O O O Si O O O Si O O Si Si O O O O Si O O O O Si O Si O Si O Si O O O O O Si O Si Si Si O O Si Si O O O O O O Si O O O O O Si O Si Si O Si O O O O Hf O Hf Hf Hf O O O O O O Hf Hf Hf O O O Hf Hf Hf O O O O O Hf O O O O Hf Hf O O Hf O Hf O O O Hf Hf O O O Hf Hf O O Hf O Hf Hf O Hf O Hf O O O O O O O O O O O O O Ag Ag Sr O Ag Sr O O Sr O O O O Sr O Sr Ag Ag Sr Ag", "tags": "000111010100000011001001000110110001111011011111100000000101101100010110222122122112112112122112112122221111222212121212121111222122111111112222111111111111111111111", "positions_angstrom": [[7.484, 8.54, 6.288], [7.099, 0.85, 6.276], [1.597, 6.34, 5.945], [5.512, 0.074, 12.148], [5.279, 4.588, 12.16], [8.233, 9.083, 11.453], [4.735, 9.194, 8.954], [1.586, 7.836, 11.083], [6.748, 2.186, 5.41], [10.135, 0.563, 11.29], [2.865, 2.581, 6.413], [6.34, 3.605, 7.52], [8.898, 7.745, 6.334], [1.711, 3.65, 5.976], [1.023, 4.974, 6.587], [5.766, 0.5, 7.176], [2.685, 5.092, 12.68], [8.028, 4.513, 11.922], [5.43, 6.338, 6.051], [4.28, 2.982, 5.773], [6.502, 2.441, 11.195], [6.027, 9.98, 8.426], [9.657, 0.68, 8.106], [10.232, 3.049, 11.473], [5.428, 6.012, 7.666], [2.886, 7.628, 7.902], [1.308, 4.886, 8.189], [3.7, 3.959, 12.134], [1.621, 6.436, 10.277], [9.919, 5.189, 6.395], [6.588, 0.245, 9.746], [0.002, 5.393, 12.619], [6.574, 5.019, 8.303], [10.076, 2.051, 8.901], [5.82, 3.424, 5.979], [1.768, 1.756, 10.258], [5.718, 1.056, 10.867], [3.583, 2.624, 12.982], [1.431, 5.959, 13.249], [6.456, 7.503, 5.622], [4.303, 1.356, 10.099], [9.847, 5.13, 10.069], [7.07, 8.876, 7.836], [1.772, 7.489, 12.643], [6.571, 4.056, 11.317], [6.46, 4.826, 9.886], [9.631, 4.554, 11.563], [5.204, 10.223, 13.838], [9.489, 9.608, 10.702], [3.097, 2.569, 8.012], [2.08, 8.963, 5.816], [1.762, 10.338, 6.647], [2.645, 7.499, 6.298], [8.332, 1.097, 7.296], [2.472, 10.2, 8.09], [7.482, 9.965, 5.476], [10.321, 6.966, 8.346], [2.746, 8.756, 10.396], [4.007, 6.961, 5.608], [0.55, 5.839, 9.251], [5.501, 1.012, 14.742], [2.395, 1.121, 5.892], [9.38, 9.976, 9.125], [3.419, 3.761, 10.494], [0.201, 0.15, 6.976], [9.241, 6.435, 7.225], [7.943, 5.784, 7.916], [0.158, 1.896, 10.443], [3.154, 8.936, 8.824], [0.198, 8.56, 10.858], [3.153, 2.416, 9.632], [5.884, 4.93, 5.324], [5.641, 4.239, 22.66], [5.643, 7.739, 22.653], [8.169, 0.745, 22.854], [0.513, 7.762, 20.575], [8.166, 7.744, 22.851], [4.385, 0.739, 24.237], [5.466, 0.596, 20.552], [9.634, 4.241, 24.249], [2.915, 7.736, 22.844], [1.154, 2.464, 20.862], [4.1, 2.486, 17.125], [0.394, 0.752, 22.656], [1.297, 6.13, 14.799], [9.102, 3.98, 19.563], [4.386, 4.237, 24.243], [0.289, 4.366, 20.492], [3.027, 9.458, 19.036], [5.674, 2.491, 24.617], [1.704, 7.761, 18.962], [0.39, 4.239, 22.666], [9.635, 7.742, 24.238], [8.158, 5.796, 19.128], [2.805, 2.539, 18.519], [3.235, 2.485, 24.672], [1.655, 9.536, 21.013], [9.292, 1.011, 19.213], [0.426, 9.494, 24.6], [0.738, 0.03, 15.454], [1.803, 9.49, 23.133], [0.392, 7.738, 22.656], [2.919, 0.742, 22.847], [3.236, 9.487, 24.658], [1.34, 2.356, 17.058], [0.332, 0.594, 20.442], [5.525, 4.41, 20.525], [6.362, 2.487, 20.874], [8.485, 5.997, 24.671], [9.638, 0.743, 24.241], [5.645, 0.749, 22.658], [1.799, 2.489, 23.146], [1.654, 5.989, 21.021], [5.674, 9.49, 24.605], [6.516, 0.359, 18.827], [7.051, 5.992, 23.142], [10.344, 0.876, 17.071], [8.166, 4.242, 22.863], [4.293, 7.714, 18.806], [3.236, 5.992, 24.669], [5.605, 7.739, 20.401], [7.053, 9.494, 23.141], [3.732, 1.029, 19.579], [2.952, 5.801, 17.176], [8.149, 9.652, 19.091], [6.5, 4.67, 18.805], [4.383, 7.736, 24.232], [1.798, 5.986, 23.145], [8.487, 9.492, 24.669], [3.0, 6.012, 19.139], [0.425, 5.994, 24.617], [7.05, 2.493, 23.148], [4.376, 9.366, 20.659], [9.661, 9.255, 20.389], [6.892, 9.524, 21.007], [1.293, 0.31, 18.71], [4.398, 6.122, 20.723], [7.205, 7.773, 18.915], [9.707, 6.294, 20.349], [1.44, 4.452, 18.904], [8.487, 2.492, 24.676], [5.674, 5.99, 24.609], [0.426, 2.489, 24.62], [2.915, 4.238, 22.86], [8.934, 9.683, 17.28], [0.093, 0.327, 13.51], [4.754, 5.411, 16.297], [2.341, 8.33, 15.575], [6.08, 8.888, 14.106], [5.68, 3.24, 14.742], [7.543, 2.52, 18.405], [6.54, 5.351, 15.251], [6.918, 6.006, 21.013], [2.916, 1.454, 15.318], [8.884, 5.994, 17.315], [3.602, 9.872, 13.891], [3.834, 3.993, 19.546], [3.356, 9.81, 17.134], [7.336, 7.552, 16.221], [9.132, 2.319, 16.513], [0.551, 4.753, 16.706], [2.646, 0.502, 12.221], [8.017, 3.978, 15.801], [6.281, 8.079, 11.916], [5.382, 0.356, 16.932]]}, "structure_after_r2SCAN": {"cell_angstrom": [10.5, 10.5, 30.0], "elements": "Si Si O O O O O Si O O Si O O O Si O O O Si O O Si Si O O O O Si O O O O Si O Si O Si O Si O O O O O Si O Si Si Si O O Si Si O O O O O O Si O O O O O Si O Si Si O Si O O O O Hf O Hf Hf Hf O O O O O O Hf Hf Hf O O O Hf Hf Hf O O O O O Hf O O O O Hf Hf O O Hf O Hf O O O Hf Hf O O O Hf Hf O O Hf O Hf Hf O Hf O Hf O O O O O O O O O O O O O Ag Ag Sr O Ag Sr O O Sr O O O O Sr O Sr Ag Ag Sr Ag", "tags": "000111010100000011001001000110110001111011011111100000000101101100010110222122122112112112122112112122221111222212121212121111222122111111112222111111111111111111111", "positions_angstrom": [[7.484, 8.54, 6.288], [7.099, 0.85, 6.276], [1.597, 6.34, 5.945], [5.588, 0.178, 12.066], [5.363, 4.55, 12.171], [8.228, 9.129, 11.509], [4.735, 9.194, 8.954], [1.56, 7.878, 11.037], [6.748, 2.186, 5.41], [10.196, 0.556, 11.23], [2.865, 2.581, 6.413], [6.34, 3.605, 7.52], [8.898, 7.745, 6.334], [1.711, 3.65, 5.976], [1.023, 4.974, 6.587], [5.766, 0.5, 7.176], [2.833, 5.24, 12.631], [8.104, 4.561, 11.927], [5.43, 6.338, 6.051], [4.28, 2.982, 5.773], [6.646, 2.471, 11.116], [6.027, 9.98, 8.426], [9.657, 0.68, 8.106], [10.266, 3.048, 11.473], [5.428, 6.012, 7.666], [2.886, 7.628, 7.902], [1.308, 4.886, 8.189], [3.741, 4.034, 12.045], [1.662, 6.476, 10.239], [9.919, 5.189, 6.395], [6.644, 0.301, 9.666], [0.126, 5.39, 12.664], [6.574, 5.019, 8.303], [10.076, 2.051, 8.901], [5.82, 3.424, 5.979], [1.812, 1.831, 10.241], [5.809, 1.11, 10.796], [3.487, 2.677, 12.792], [1.564, 6.066, 13.242], [6.456, 7.503, 5.622], [4.384, 1.456, 10.056], [9.905, 5.153, 10.109], [7.07, 8.876, 7.836], [1.782, 7.58, 12.587], [6.658, 4.067, 11.301], [6.501, 4.848, 9.884], [9.723, 4.571, 11.604], [5.388, 10.502, 13.735], [9.462, 9.612, 10.702], [3.097, 2.569, 8.012], [2.08, 8.963, 5.816], [1.762, 10.338, 6.647], [2.645, 7.499, 6.298], [8.332, 1.097, 7.296], [2.472, 10.2, 8.09], [7.482, 9.965, 5.476], [10.321, 6.966, 8.346], [2.683, 8.834, 10.365], [4.007, 6.961, 5.608], [0.576, 5.858, 9.251], [5.64, 1.418, 14.457], [2.395, 1.121, 5.892], [9.365, 9.977, 9.117], [3.472, 3.88, 10.401], [0.201, 0.15, 6.976], [9.241, 6.435, 7.225], [7.943, 5.784, 7.916], [0.203, 1.908, 10.423], [3.154, 8.936, 8.824], [0.133, 8.509, 10.804], [3.2, 2.479, 9.628], [5.884, 4.93, 5.324], [6.077, 5.19, 22.311], [6.079, 8.69, 22.304], [8.604, 1.697, 22.505], [0.944, 8.679, 20.218], [8.602, 8.695, 22.502], [4.82, 1.69, 23.888], [5.802, 1.578, 20.222], [10.07, 5.193, 23.9], [3.35, 8.687, 22.495], [1.576, 3.395, 20.443], [4.439, 3.376, 16.653], [0.83, 1.703, 22.307], [1.519, 6.313, 14.781], [9.668, 4.951, 19.025], [4.822, 5.188, 23.894], [0.781, 5.314, 20.116], [3.401, 10.383, 18.73], [6.11, 3.442, 24.268], [2.119, 8.616, 18.558], [0.826, 5.19, 22.317], [10.07, 8.693, 23.889], [8.597, 6.779, 18.83], [3.254, 3.538, 18.132], [3.671, 3.436, 24.323], [2.079, 10.446, 20.668], [9.655, 1.948, 18.935], [0.862, 10.445, 24.251], [0.936, 0.723, 15.275], [2.239, 10.441, 22.784], [0.828, 8.689, 22.306], [3.354, 1.693, 22.498], [3.672, 10.438, 24.309], [1.663, 3.098, 16.888], [0.736, 1.502, 20.104], [5.983, 5.36, 20.191], [6.79, 3.438, 20.523], [8.921, 6.948, 24.322], [10.074, 1.694, 23.891], [6.081, 1.7, 22.309], [2.234, 3.44, 22.797], [2.107, 6.927, 20.662], [6.11, 10.441, 24.256], [6.868, 1.33, 18.528], [7.486, 6.943, 22.793], [10.633, 1.676, 16.82], [8.602, 5.194, 22.514], [4.711, 8.695, 18.538], [3.672, 6.943, 24.319], [6.005, 8.706, 20.103], [7.489, 10.445, 22.792], [4.069, 1.989, 19.196], [3.783, 6.758, 16.842], [8.507, 10.611, 18.895], [6.977, 5.616, 18.477], [4.819, 8.688, 23.883], [2.234, 6.938, 22.796], [8.923, 10.444, 24.32], [3.51, 6.938, 18.78], [0.861, 6.945, 24.268], [7.486, 3.444, 22.799], [4.773, 10.346, 20.364], [10.062, 10.164, 20.104], [7.282, 10.51, 20.676], [1.54, 0.976, 18.373], [4.832, 7.053, 20.389], [7.614, 8.734, 18.65], [10.14, 7.195, 20.082], [1.938, 5.416, 18.498], [8.922, 3.443, 24.327], [6.11, 6.942, 24.26], [0.862, 3.44, 24.27], [3.351, 5.189, 22.511], [9.21, 10.601, 17.033], [0.206, 0.635, 13.376], [5.505, 6.339, 15.794], [2.736, 8.66, 15.676], [6.397, 9.335, 14.204], [5.781, 3.721, 14.874], [7.936, 3.469, 18.081], [7.219, 6.375, 14.578], [7.347, 6.956, 20.679], [3.155, 1.861, 15.135], [9.327, 7.05, 17.061], [3.828, 10.03, 13.891], [4.333, 4.922, 19.165], [3.714, 10.634, 16.84], [7.941, 8.662, 16.007], [9.452, 3.191, 16.15], [0.46, 5.238, 16.587], [2.76, 0.446, 12.176], [8.28, 4.712, 15.173], [6.743, 7.64, 12.624], [5.909, 1.086, 16.608]]}, "run_times": ["melt and quench of 2 cells with the learned potential PET-MAD, 64 runs (165 atoms): 2,866 to 7,043 s each on 4 vCPUs (AMD EPYC, Intel Xeon).", "r²SCAN relaxation, 124 runs (165 atoms): 115 to 1,288 s each on 16 vCPUs (AMD EPYC, Intel Xeon).", "HSE06 single point, 4 runs (165 atoms): 513 to 999 s each on 16 vCPUs (AMD EPYC, Intel Xeon)."]}